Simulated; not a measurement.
{"step": "Ti(CH3NCH2)(N(CH3)2)* → Ti(N(CH3)2)* + CH3NCH2*", "face": "Al₃Ti(110)", "about": "Part of a network of reactions for the thermal atomic layer deposition of Al3Ti on itself. The slab was cut from the crystal at rev-vdW-DF2's lattice (a = 3.833, c = 8.610 Å), and is 8.1 Å thick, with its lowest 57% of atoms held and Al outermost. In rev-vdW-DF2 it had the lowest surface energy of 23 endings of 9 low-index faces that aren't polar, each in its smallest cell, at chemical potentials midway between those of the film's equilibria with its two neighbouring solids. In rev-vdW-DF2's tests of this slab with Cl, CO and an adatom, a finer k-mesh than the energies' moved an energy of adsorption by up to 0.03 eV (1.9%), a wider cell (where the site was the same) by 0.007 eV (0.5%), and more held layers by 0.07 eV (4.5%), where the percentages are of those energies' mean size.", "method": "Plane-wave PAW DFT in our DFT code. rev-vdW-DF2 made the structures and vibrations, from starts that learned potentials proposed, and r²SCAN+rVV10, optB88-vdW and RPBE are single points on those structures. optB88-vdW is close kin to rev-vdW-DF2, so their agreement shows little, and RPBE has no dispersion, so it binds large fragments too weakly. A star marks what is adsorbed. Each fragment is alone in its cell on a clean face, where a film that grows is crowded and rough. Energies are electronic, with no zero-point energy unless they say so. The slab is Al66Ti18, with its lowest 48 atoms held, in a cell of 1.40 nm² by 25 Å, with a dipole correction. Its k-mesh is 2×2 shifted for structures and 3×3 shifted for energies, which are extrapolated from a Gaussian smearing of 0.2 eV. Each energy had a search for lower electronic states. rev-vdW-DF2's also tested for a magnet, and the other methods have spin only where it found one. Wavenumbers are with the slab held still, so by the reduced mass the stretch of a bond to one of its atoms is too low, by up to about half where that atom is much the lighter. Reactants and products are each at their lowest found, and apart, from runs that aren't among those timed here. Atoms count as bonded within 1.22 times the sum of their covalent radii plus 0.1 Å, and hollows of different stacking aren't told apart.", "search": "The learned potential PET-MAD began 18 scans and 40 guesses with the bonds half made, and refined the lowest, which it also tried at 24 other places. Another learned potential climbed from 32 copies of the lowest tops. DFT tried 4 of the lowest paths, and a lower one may exist. Moves between sites and conformers are taken to be faster than the step. One calculator jumped between all these structures, which is the likely cause of any warning on its trajectory's energy.", "known_errors": ["Against 15 barriers of small molecules on Ru, Rh, Ir and NiAl, derived from measurements (three are those of functionals that match molecular beams, one of them RPBE), the mean absolute error was 0.41 eV (46% of the mean size) in rev-vdW-DF2, 0.50 (55%) in r²SCAN+rVV10, 0.35 (39%) in optB88-vdW and 0.16 (18%) in RPBE. On average rev-vdW-DF2 put the 7 from the gas 0.56 eV (77%) too low, the 5 splittings on the surface 0.29 eV (31%) too low and the 3 recombinations 0.28 eV (22%) too high. In rev-vdW-DF2, 29 differences between them of over 0.2 eV (0.87 on average) were 58% off, and 86% had the right sign. So rev-vdW-DF2 missed our pass mark (0.2 eV and 25%, with differences under 50% off and 85% right in sign). RPBE met it. Trends between faces are barely tested. No measured case had a halogen, a precursor or a large ligand, or was on Mo or a silicide.", "In all 26 whole reactions that were checked against tabulated enthalpies (of metal halides, carbonyls and RuO₄), all four methods put the way from the gaseous precursor to the film too far uphill, by a mean 1.6 to 1.9 eV a molecule (47% to 57% of the mean size). Their spread doesn't show this error, and how it's shared among the steps is unknown.", "A random 162 steps were searched again on PET-MAD alone, about three times as hard and from another seed. In rev-vdW-DF2 its top was over 0.1 eV lower (about 14% of a typical barrier) in 24, and that much higher in 11. Only 10 of the lower ones were converged saddles that lead to the products, and those were at most 0.5 eV lower.", "As a test of the program alone, VASP made r²SCAN+rVV10 single points on the same structures for 1099 steps of smaller fragments without spin. Its barriers differed from our DFT code's by a mean 0.004 eV (0.6% of their mean size), and by at most 0.03."], "outcome": "The top is a saddle that was converged on DFT's forces, with a negative curvature along its mode. DFT relaxations from its two sides gave the structures before and after it. Those could stop at 0.05 eV/Å, so either may be a shelf and no true minimum.", "top_above_the_reactants_eV": {"rev-vdW-DF2": 1.63, "r²SCAN+rVV10": 1.77, "optB88-vdW": 1.57, "RPBE": 1.6, "range": "0.20 eV, 12% of their mean size (0.20 eV without RPBE)"}, "reaction_energy_eV": {"rev-vdW-DF2": 1.25, "r²SCAN+rVV10": 1.31, "optB88-vdW": 1.22, "RPBE": 1.38, "range": "0.16 eV, 12% of their mean size (0.09 eV without RPBE)", "signs": "agree"}, "rates": {"about": "By transition-state theory, at kT/h over the highest in free energy of the top and the two sides, with no tunnelling, diffusion or count of equivalent paths. Where two fragments meet, a constant is per site, and is to be multiplied by both coverages. The adsorbate's atoms vibrate harmonically on a rigid slab, with imaginary modes and those under 50 cm⁻¹ raised to that, which understates the entropy of what is loosely bound.", "°C": [200, 300, 400], "forward": {"rev-vdW-DF2_zero_point_change_to_the_top_eV": -0.01, "rev-vdW-DF2_prefactor_over_the_top_at_300_°C_per_s": "5.0e+12", "log10_rate_constant_per_s": {"rev-vdW-DF2": [-4.6, -1.5, 0.6], "r²SCAN+rVV10": [-6.1, -2.8, -0.5], "optB88-vdW": [-4.0, -1.0, 1.0], "RPBE": [-4.2, -1.3, 0.8], "range": [2.1, 1.8, 1.5], "range_without_RPBE": [2.1, 1.8, 1.5]}}, "backward": {"rev-vdW-DF2_zero_point_change_to_the_top_eV": -0.02, "rev-vdW-DF2_prefactor_over_the_top_at_300_°C_per_s": "1.3e+13", "log10_rate_constant_per_s": {"rev-vdW-DF2": [9.2, 9.9, 10.4], "r²SCAN+rVV10": [8.3, 9.2, 9.8], "optB88-vdW": [9.5, 10.2, 10.6], "RPBE": [10.9, 11.3, 11.6], "range": [2.6, 2.1, 1.8], "range_without_RPBE": [1.2, 1.0, 0.8]}}}, "in_rev-vdW-DF2": {"apart": {"Ti(CH3NCH2)(N(CH3)2)*": "Ti to 4 Al and 1 Ti; C to 1 Al; N to 1 Al (×2)", "Ti(N(CH3)2)*": "Ti to 4 Al and 1 Ti; N to 1 Al", "CH3NCH2*": "C to 1 Al; N to 1 Al and 1 Ti"}, "along_the_path": {"before": {"eV_against_the_top_on_the_structures_mesh": -1.3, "parting_Ti1–N5_Å": 2.06, "bonded": "Ti to 4 Al and 1 Ti; C to 1 Al; N to 1 Al (×2)"}, "top": {"eV_against_the_top_on_the_structures_mesh": 0.0, "parting_Ti1–N5_Å": 3.71, "bonded": "Ti to 4 Al and 1 Ti; C to 1 Al; N to 1 Al (×2)"}, "after": {"eV_against_the_top_on_the_structures_mesh": -0.21, "parting_Ti1–N5_Å": 4.29, "bonded": "Ti to 5 Al and 1 Ti; C to 1 Al; N to 1 Al and 1 Ti; N to 1 Al"}}, "at_the_top": {"bonds_to_the_slab_Å": {"Ti1–Ti(s)": [2.5], "Ti1–Al(s)": [2.76, 2.77, 2.87, 2.89], "C2–Al(s)": [2.0], "N5–Al(s)": [1.85], "N14–Al(s)": [2.01]}, "own_bonds_Å": {"C2–N5": 1.47, "N5–C6": 1.45, "Ti1–N14": 2.11, "C10–N14": 1.48, "N14–C15": 1.48}, "bader_charge_e": -1.43, "bader_charges_e": {"Ti1": 0.78, "C2": -0.32, "N5": -1.37, "C6": 0.33, "C10": 0.3, "N14": -1.36, "C15": 0.28}, "work_function_eV": {"clean": 4.3, "with_it": 3.69}, "d_band_centre_of_the_bonded_atoms_when_clean_eV": 1.23, "moment_of_the_cell_μB": 0.86, "largest_move_of_a_slab_atom_Å": 0.33, "wavenumbers_cm-1": "83i 78 91 95 116 124 165 182 186 201 214 219 228 245 255 275 370 424 474 573 629 879 923 1021 1063 1067 1078 1091 1097 1117 1135 1194 1201 1380 1381 1406 1406 1412 1412 1428 1435 1438 1450 2830 2853 2865 2866 2882 2898 2920 2933 2960 2966 2983", "structure_Å": "Ti1 0.00 0.00 1.15; C2 -3.36 2.63 1.92; H3 -3.94 3.48 2.33; H4 -3.31 1.86 2.72; N5 -2.02 3.08 1.53; C6 -1.32 3.86 2.54; H7 -0.34 4.19 2.17; H8 -1.17 3.27 3.46; H9 -1.91 4.76 2.82; C10 0.66 -2.52 2.92; H11 0.32 -2.09 3.88; H12 -0.19 -3.03 2.44; H13 1.43 -3.28 3.15; N14 1.21 -1.48 2.03; C15 2.37 -0.84 2.68; H16 3.19 -1.58 2.84; H17 2.77 -0.03 2.06; H18 2.09 -0.43 3.67; Ti(s) 0.06 0.06 -1.35; Al(s) -1.36 -2.09 -0.04; Al(s) 1.41 2.23 0.03; Al(s) 1.46 -2.12 0.14; Al(s) -1.25 2.34 0.01; Al(s) -4.20 2.07 0.20"}}, "doubts": ["Some of these results are doubtful; see the notes after them."], "notes_on_the_results": {"doubts": ["Ti(CH3NCH2)(N(CH3)2)* has a moment in r²SCAN+rVV10 that differs from rev-vdW-DF2's by over 2 μB, so that energy may include the slab's own magnetism.", "Ti(CH3NCH2)(N(CH3)2)* had the program's warning on its electronic state: unconfirmed state.", "Ti(N(CH3)2)* had the program's warning on its electronic state: unconfirmed state.", "The top had the program's warning on its electronic state: unconfirmed state."]}, "run_times": ["a search for a fragment's poses with the learned potential PET-MAD (102 atoms): 737 s on 16 vCPUs (AMD EPYC).", "a search for a step's saddles with the learned potential PET-MAD (102 atoms): 2,019 s on 16 vCPUs (Intel Xeon).", "rev-vdW-DF2 search for a saddle and its ends in our DFT code, with the learned potential PET-MAD choosing the steps, 2 runs (102 atoms): 1,186 to 1,840 s each on 16 vCPUs (AMD EPYC, Intel Xeon).", "rev-vdW-DF2 relaxation of a slab in our DFT code (84 atoms): 22 s on 16 vCPUs (AMD EPYC).", "rev-vdW-DF2 single point on a slab in our DFT code, with a search for lower electronic states, 2 runs (84 atoms): 16 to 228 s each on 16 vCPUs (AMD EPYC).", "r²SCAN+rVV10 single point on a slab in our DFT code, with a search for lower electronic states (84 atoms): 87 s on 16 vCPUs (AMD EPYC).", "optB88-vdW single point on a slab in our DFT code, with a search for lower electronic states (84 atoms): 23 s on 16 vCPUs (AMD EPYC).", "RPBE single point on a slab in our DFT code, with a search for lower electronic states (84 atoms): 21 s on 16 vCPUs (AMD EPYC).", "searches for saddles and their ends with a learned potential, and not DFT (102 atoms): 12 s on one shared H100.", "rev-vdW-DF2 single point on a slab in our DFT code, with a search for lower electronic states (102 atoms): 145 s on 32 vCPUs (AMD EPYC).", "r²SCAN+rVV10 single point on a slab in our DFT code, with a search for lower electronic states (102 atoms): 1,602 s on 32 vCPUs (Intel Xeon).", "optB88-vdW single point on a slab in our DFT code, with a search for lower electronic states (102 atoms): 201 s on 32 vCPUs (Intel Xeon).", "RPBE single point on a slab in our DFT code, with a search for lower electronic states (102 atoms): 75 s on 32 vCPUs (AMD EPYC).", "rev-vdW-DF2 force constants of an adsorbate by finite differences in our DFT code, 3 runs (102 atoms): 815 to 1,915 s each on 16 vCPUs (AMD EPYC, Intel Xeon)."]}